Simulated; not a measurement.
{"formula": "Na4Sc3NpSe8", "space_group": "R-3m", "property": "effective masses", "method": {"name": "r²SCAN without spin–orbit coupling or phonons, as the bare bands' conductivity masses, averaged over each edge's carriers at 300 K", "program": "The DFT code and BoltzTraP2 26.3.1", "known_error": "We have no test on magnets or on f bands, whose masses depend strongly on the functional."}, "notes": ["A carrier's mass is the harmonic mean over directions.", "The distance to the next band is the least at one k-point, among the states within 0.1 eV of the edge.", "The masses are averaged over magnetic domains.", "The moments are held in their order, which a real crystal may have lost at 300 K. Another order, even of nearly the same energy, can halve or double a heavy mass.", "Values are capped at 50 mₑ. A heavier mass is only rough, and the interpolation's noise can make it far too light.", "The calculated cell is nearly 8 copies of a smaller one. That folds the bands, so the next band can be the same one, brought from another wavevector.", "In reality an actinide's 5f bands are much changed by spin–orbit coupling and by correlation, which are left out, so the figures for any edge that is made of them are only a rough guide.", "The remaining notes are on the crystal's structure and ground state.", "A partly filled 5f shell has several states in r²SCAN, and a calculation can end in one that is up to 0.1 eV per atom above the lowest, with another gap and another ranking of the magnetic orders.", "The ground state's moments on neptunium are the spins alone, without the orbital moments that spin–orbit coupling brings. The real moments on neptunium, and their order, may be quite different, or they may vanish.", "r²SCAN puts the filled 5f levels of neptunium too high and the empty ones too low, so the real gap may be much wider than r²SCAN's.", "With spin–orbit coupling a gap in r²SCAN is usually too narrow, so it needn't be nearer the real one than the gap without.", "r²SCAN can choose the wrong magnetic order, or give one to a crystal that really has none."], "caution": "Some of these results are doubtful; see the notes after them.", "values": {"electron_mass_mₑ": 0.83, "electron_masses_by_direction_mₑ": {"in the ab plane": 0.7, "along c": 1.4}, "electron_density_of_states_mass_mₑ": 1.4, "effective_density_of_conduction_states_at_300_K_per_cm3": 4.3e+19, "distance_to_the_next_conduction_band_of_its_spin_eV": 0.0, "hole_mass_mₑ": 1.6, "hole_masses_by_direction_mₑ": {"in the ab plane": 1.1, "along c": "over 50"}, "hole_density_of_states_mass_mₑ": 5.0, "effective_density_of_valence_states_at_300_K_per_cm3": 2.8e+20, "distance_to_the_next_valence_band_of_its_spin_eV": 0.0}, "structure": {"cell": {"a": 8.03, "c": 20.691}, "sites": [["Na", "3a", 0, 0, 0], ["Na", "9e", 0.5, 0, 0], ["Sc", "9d", 0.5, 0, 0.5], ["Np", "3b", 0, 0, 0.5], ["Se", "6c", 0, 0, 0.2393], ["Se", "18h", 0.1586, 0.8414, 0.0916]], "relaxed_in": "r²SCAN", "starting_structure": "a calculated one from the Alexandria database"}, "ground_state": {"method": "r²SCAN", "program": "dft", "energy_above_hull_meV_per_atom": 18, "magnetic_order": "antiferromagnetic"}, "notes_on_the_results": {"notes": ["Two bands of one spin meet at the conduction bottom, to within 5 meV.", "Holes: 1.08 mₑ in the ab plane and 78 along c, with a harmonic mean of 1.61. Their density-of-states mass, with all bands and valleys, is 5.00 mₑ. At the edge's own wavevector, the next band of its spin lies 0.06 eV lower. Among the states within 0.1 eV of the edge, that vertical distance falls to zero.", "The gap of these bands, 0.71 eV, is well under HSE06's, 1.66, so their edges may be other states than the real ones, or have other shapes.", "The remaining notes are on the crystal's structure and ground state.", "The ground state's band edges weren't searched for again with spin–orbit coupling, so its gap with that may be too wide."]}, "run_times": {"this_property": ["r²SCAN single point with band energies, 6 runs (32 atoms, 64 k-points, spin-polarised): from 5.1 min (bands at 258 k-points) to 42 min (bands at 145 k-points) on 16 vCPUs, summing to 1.9 h.", "BoltzTraP2, band interpolation and Boltzmann transport (32 atoms, 20 bands, 566 irreducible k-points): 13 s on 4 vCPUs (AMD EPYC).", "Together these used 31 vCPU-hours."]}}